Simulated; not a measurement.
{"formula": "SrSe", "space_group": "Fm-3m", "property": "relaxed structure and ground state", "method": {"name": "optB86b-vdW", "program": "VASP 6.6.1", "in_general": "The crystal is relaxed with density functional theory in VASP, a plane-wave PAW code, using optB86b-vdW, a nonlocal van der Waals functional, with spin. DFT starts from a learned potential's guess (PET-MAD or PET-OMat) where that lies near the starting structure, and from the starting structure too where the guess goes far. A few collinear magnetic orders are tried wherever a moment survives, and the relaxation keeps the starting symmetry unless such an order lowers it. All this is at 0 K, for perfectly ordered crystals, without zero-point energy, spin–orbit coupling or a Hubbard U. VASP gives the energies, forces and stresses, and our own optimiser moves the atoms and the cell, with the stress corrected for the finite cutoff."}, "values": {"volume_Å3_per_atom": 30.35, "density_g_per_cm3": 4.56, "formation_energy_eV_per_atom": -2.153, "band_gap_eV": 2.17, "least_direct_gap_eV": 2.75, "magnetic_order": "none"}, "structure": {"cell": {"a": 6.239}, "sites": [["Sr", "4a", 0, 0, 0], ["Se", "4b", 0.5, 0.5, 0.5]], "relaxed_in": "optB86b-vdW", "starting_structure": "a measured one from the Crystallography Open Database", "before_relaxation": {"space_group": "Fm-3m", "cell": {"a": 6.23}, "sites": [["Sr", "4a", 0, 0, 0], ["Se", "4b", 0.5, 0.5, 0.5]]}}, "measured": ["Measured at an unlisted temperature: a = 6.230 Å (Wyckoff, Crystal Structures, volume 1, 1963; COD 9008729). The relaxed volume is 0.4% larger."], "notes_on_the_results": {"notes": ["Relaxed SrSe: space group Fm-3m, 2 atoms in the primitive cell, 30.35 Å³ per atom, 4.56 g/cm³", "Neighbours: Sr has 6 Se at 3.12 Å [SrSe₆ octahedron]. Se has 6 Sr at 3.12 Å.", "Formation energy: −2.153 eV per atom, from fcc Sr (space group Fm-3m) and trigonal Se (space group P3_121).", "Magnetism: no moments survive from a start with parallel spins.", "Band gap (optB86b-vdW): 2.17 eV, indirect, from Γ to X. The least direct gap is 2.75 eV, at X."]}, "run_times": {"this_calculation": ["VASP, optB86b-vdW single point, 2 runs (2 atoms): 12 s (4×4×4 k-mesh, spin-polarised, light settings) and 17 s (7×7×7 k-mesh) on 16 vCPUs.", "The learned potential PET-OMat, finite-difference Hessian to precondition DFT's relaxation (2 atoms): 9 s on 4 vCPUs (AMD EPYC).", "VASP, optB86b-vdW relaxation (2 atoms, 4×4×4 k-mesh, 3 steps): 31 s on 16 vCPUs (AMD EPYC).", "VASP, optB86b-vdW single point with band energies (2 atoms, 5×5×5 k-mesh, bands at 52 k-points): 20 s on 16 vCPUs (AMD EPYC).", "Together these used 22 vCPU-minutes."]}}